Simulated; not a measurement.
{"formula": "C14H10O2N4", "space_group": "P-1", "property": "effective masses", "method": {"name": "r²SCAN+rVV10 without spin–orbit coupling or phonons, as the bare bands' conductivity masses, averaged over each edge's carriers at 300 K", "program": "The DFT code and BoltzTraP2 26.3.1"}, "notes": ["A carrier's mass is the harmonic mean over directions.", "The distance to the next band is the least at one k-point, among the states within 0.1 eV of the edge.", "Coordinates of k are in the reciprocal axes of the conventional cell.", "The remaining notes are on the crystal's structure and ground state.", "In a crystal of molecules, the gap in r²SCAN+rVV10 was typically 35 to 45% narrower than by G₀W₀ in our tests."], "values": {"electron_mass_mₑ": 3.9, "electron_masses_by_direction_mₑ": {"at 7° from the normal to the bc plane": 2.6, "at 9° from b": 4.0, "at 5° from the normal to the ab plane": 7.5}, "electron_density_of_states_mass_mₑ": 3.8, "effective_density_of_conduction_states_at_300_K_per_cm3": 1.8e+20, "conduction_bottom_at": "zone-boundary point k = (0.5, 0, 0)", "distance_to_the_next_conduction_band_eV": 0.45, "hole_mass_mₑ": 5.1, "hole_masses_by_direction_mₑ": {"at 7° from the normal to the bc plane": 2.4, "at 18° from the normal to the ab plane": 7.3, "at 18° from b": 37}, "hole_density_of_states_mass_mₑ": 7.2, "effective_density_of_valence_states_at_300_K_per_cm3": 4.9e+20, "valence_top_at": "zone-boundary point k = (0, 0, 0.5)", "distance_to_the_next_valence_band_eV": 0.12}, "structure": {"cell": {"a": 5.83, "b": 6.36, "c": 8.048, "alpha": 72.55, "beta": 88.55, "gamma": 81.89}, "sites": [["C", "2i", 0.0614, 0.2765, 0.0959], ["C", "2i", 0.136, 0.6593, 0.0102], ["C", "2i", 0.1946, 0.4373, 0.1044], ["C", "2i", 0.1916, 0.2416, 0.6277], ["C", "2i", 0.3897, 0.309, 0.377], ["C", "2i", 0.398, 0.1864, 0.7218], ["C", "2i", 0.3987, 0.7484, 0.5298], ["H", "2i", 0.0249, 0.2395, 0.6907], ["H", "2i", 0.1127, 0.1048, 0.1729], ["H", "2i", 0.2455, 0.7792, 0.02], ["H", "2i", 0.2342, 0.7406, 0.5964], ["H", "2i", 0.3994, 0.1408, 0.863], ["O", "2i", 0.401, 0.3768, 0.2012], ["N", "2i", 0.1874, 0.3031, 0.4534], ["N", "2i", 0.3968, 0.809, 0.3574]], "relaxed_in": "r²SCAN+rVV10", "starting_structure": "a measured one from the Crystallography Open Database"}, "ground_state": {"method": "r²SCAN+rVV10", "program": "dft", "energy_above_hull_meV_per_atom": 297, "magnetic_order": "none"}, "notes_on_the_results": {"notes": ["The remaining notes are on the crystal's structure and ground state.", "Its volume ends 7% smaller than in the measured structure from which it began. The calculation leaves out thermal and zero-point expansion."], "on_the_method": {"known_error": "We have no test on crystals of molecules or on bands as narrow as its electrons' and holes', whose masses depend strongly on the functional, and whose real carriers often hop as small polarons."}}, "run_times": {"this_property": ["r²SCAN+rVV10 single point with band energies, 5 runs (30 atoms, 45 k-points): from 8 s (bands at 20 k-points) to 17 s (bands at 320 k-points) on 16 vCPUs, summing to 61 s.", "BoltzTraP2, band interpolation and Boltzmann transport (30 atoms, 6 bands, 398 irreducible k-points): 10 s on 4 vCPUs (AMD EPYC).", "Together these used 17 vCPU-minutes."]}}